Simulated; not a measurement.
{"formula": "Mg2Ni2RuZn5", "space_group": "P4/mbm", "property": "Bader charges", "method": {"name": "r²SCAN, with Bader's analysis of the density", "program": "our DFT code", "known_error": "In our tests on over 100 crystals, our DFT code's and VASP's mean charges of an element differed by 0.01 e in the median, and by about 0.3 e at most, in perchlorates, where our DFT code's match a calculation with all the electrons."}, "notes": ["Sites are numbered by element in the order of the structure's list, and are given only where an element's atoms differ by 0.05 e or more.", "A Bader charge is not an oxidation state: in a salt it's usually smaller, and in an alloy it also counts how the atoms share the space.", "Our own script averages the atoms' charges, and gives any maximum of the density on a bond between two like atoms of a non-metal or metalloid to those atoms.", "Electrons between the atoms, as in an electride, count as an atom's unless the density has a maximum there.", "The remaining notes are on the crystal's structure and ground state.", "r²SCAN can give a metal moments that are too large, or that the real one lacks, and can choose the wrong order."], "caution": "The crystal's structure or ground state is in some doubt; see the notes after the results.", "values": {"mean_charges_e": {"Mg": 1.59, "Ni": -0.9, "Ru": -0.62, "Zn": -0.15}, "charges_of_unlike_sites_e": {"Zn1": -0.2, "Zn2": -0.14}, "mean_basin_volumes_Å3": {"Mg": 5.8, "Ni": 16.2, "Ru": 20.5, "Zn": 15.3}}, "structure": {"cell": {"a": 8.587, "c": 3.821}, "sites": [["Mg", "4g", 0.1766, 0.6766, 0], ["Ni", "4g", 0.3818, 0.8818, 0], ["Ru", "2a", 0, 0, 0], ["Zn", "2c", 0, 0.5, 0.5], ["Zn", "8j", 0.0691, 0.2034, 0.5]], "relaxed_in": "r²SCAN", "starting_structure": "a calculated one from the Alexandria database"}, "ground_state": {"method": "r²SCAN", "program": "our DFT code", "energy_above_hull_meV_per_atom": 52, "magnetic_order": "ferromagnetic"}, "notes_on_the_results": {"notes": ["The remaining notes are on the crystal's structure and ground state.", "The ground state leaves out spin–orbit coupling, which is strong on Ru, and can change or remove the moments, and with them the order and any gap."]}, "run_times": {"this_property": ["Our DFT code, r²SCAN single point with Bader charges (20 atoms, 288 k-points, spin-polarised): 1.9 min on 16 vCPUs (Intel Xeon)."]}}